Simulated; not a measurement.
{"formula": "FeB", "space_group": "Pnma", "property": "the elastic constants, and the bulk, shear and Young's moduli", "method": {"name": "small strains, starting from the crystal as relaxed in PBE", "program": "our DFT code", "run_in": "PBE", "as_run": ["Our DFT code strained the relaxed crystal, in PBE."], "in_general": "The cell is strained slightly along each independent direction, its atoms are relaxed, and the elastic constants are read from the stresses, in the ground state's own method and magnetic order. The moduli are Hill's means for a dense polycrystal at 0 K. They say how a perfect crystal gives at first, and nothing of when it yields or breaks. Our DFT code, VASP or ABINIT gives the forces and stresses, and our own scripts fit the constants to them. Outside our DFT code they also relax the atoms, and they correct VASP's stress for its cutoff."}, "notes": ["Our DFT code strained the relaxed crystal, in PBE."], "structure": {"cell": {"a": 5.409, "b": 2.945, "c": 3.992}, "sites": [["Fe", "4c", 0.1779, 0.25, 0.1206], ["B", "4c", 0.0345, 0.25, 0.6191]], "relaxed_in": "PBE", "starting_structure": "a measured one from the Crystallography Open Database"}, "values": {"bulk_modulus_in_GPa": 289, "shear_modulus_in_GPa": 142, "Young's_modulus_in_GPa": 365}, "notes_on_the_results": {"notes": ["Elastic constants in GPa (atoms relaxed under strains of about 2%, x along a and y in the plane of a and b): C₁₁ = 379, C₁₂ = 247, C₁₃ = 189, C₂₂ = 442, C₂₃ = 208, C₃₃ = 509, C₄₄ = 207, C₅₅ = 120, C₆₆ = 195.", "A polycrystal, by Hill's mean: bulk modulus 289 GPa, shear modulus 142 GPa, Young's modulus 365 GPa, Poisson's ratio 0.29."]}, "run_times": {"this_calculation": ["Our DFT code, PBE relaxation in a fixed cell for the elastic constants, 7 runs (8 atoms, 5,083 k-points, spin-polarised): from 52 s (3 steps) to 3.6 min (5 steps) on 16 vCPUs, summing to 16 min."]}}